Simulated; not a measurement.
{"material": "amorphous Hf₆₈Si₃₂ oxide", "family": "amorphous high-κ oxides", "design": {"base": "Hf", "second": "Si", "second_percent": 32, "third": null, "third_percent": 0, "fourth": null, "fourth_percent": 0, "nitrogen": 0}, "nominal_atomic_percent": {"Hf": 22.67, "O": 66.67, "Si": 10.67}, "method": "One cell of this glass, which learned potentials quenched from the melt and DFT then relaxed. One cell's values scatter about the glass's. Springs kept the hot anions from pairing. So fast a quench leaves more disorder than a real glass has, and the composition may really crystallise or unmix. VASP then calculated the cells in r²SCAN+rVV10 at one k-point, without spin. A cell counts as relaxed if no force is over 0.15 eV/Å. A learned potential proposes how the ions follow a strain or a field, and directions in which it slides are pinned. That can leave one cell's modulus a fifth too high. The moduli are Voigt's averages, an upper bound. Neighbours are counted within 1.32 times the cation's usual distance to its three nearest anions, and their means are over the cations. The mean bond length averages each kind of bond's median. The formation energy is from the elements' crystals and molecules, whose runs had their own cutoff and k-meshes, with no correction. The electrons' responses are plain r²SCAN's. The spectrum is of independent electrons on a finer mesh, with the empty bands raised by HSE06's shift. Tauc's line is fitted where α is 30,000 to 200,000 per cm, and no gap is given where it ends well below the cells' lowest transitions. The index is at 633 nm, from ε∞ in a finite field, with that spectrum's dispersion.", "check_against_measurements": {"summary": "Against measurements on dense films and bulk glasses of oxides and oxynitrides, this method's mean error, and its root-mean-square error in a change, were: density 1% low and 5% (45 cases); Young's modulus 18% low and 21% (29 cases); index 1% high and 3% (34 cases); dielectric constant κ 3% low and 37% (76 cases); Tauc gap 13% low and 23% (31 cases, and 1 with no value). Over amorphous materials of all sorts, they were 1% high and 2% for 50 bond lengths, and 1% high and 13% for 53 coordination numbers. No formation energy or thermal conductivity was compared.", "properties": {"density": {"bar": "met", "least_change_taken_as_resolved": "12%"}, "Young's modulus": {"bar": "missed, with an error in a change of 21% (23% among films), against a bar of 11% and 64% for predicting no change", "least_change_taken_as_resolved": "26%"}, "refractive index": {"bar": "missed, with an error in a change of 4.1% among films, against a bar of 3.5% and 19% for predicting no change", "least_change_taken_as_resolved": "7%"}, "dielectric constant κ": {"bar": "missed, with an error in a change of 37% (45% among films), against a bar of 15% and 90% for predicting no change", "least_change_taken_as_resolved": "57%"}, "Tauc gap": {"bar": "missed, with an error in a change of 23%, against a bar of 9% and 39% for predicting no change", "least_change_taken_as_resolved": "26%"}, "mean bond length": {"bar": "missed, with an error in a change of 2.7% among films, against a bar of 2% and 22% for predicting no change", "least_change_taken_as_resolved": "4%"}, "mean coordination number": {"bar": "missed, with an error in a change of 13% (15% among films), against a bar of 10% and 69% for predicting no change", "least_change_taken_as_resolved": "17%"}}}, "atoms_in_the_cell": {"Hf": 23, "O": 68, "Si": 11}, "density_g_per_cm3": 7.095, "mean_coordination": 5.353, "mean_bond_length_angstrom": 1.984, "formation_energy_ev_per_atom": -3.441, "failures": ["It gave no elastic constants. They came out unstable, which this method's noise can cause."], "structure_from_the_learned_potential": {"cubic_cell_side_angstrom": 10.955, "positions_angstrom": {"Hf": [[9.144, 8.534, 8.901], [4.296, 9.341, 1.844], [2.998, 10.91, 5.704], [0.224, 2.727, 6.765], [1.628, 9.473, 9.239], [0.243, 0.245, 4.496], [6.953, 0.105, 9.294], [3.352, 1.572, 2.363], [6.297, 0.664, 4.384], [7.425, 3.505, 5.578], [2.0, 5.226, 5.43], [0.77, 8.3, 6.066], [7.997, 3.133, 10.13], [5.901, 8.203, 5.059], [3.37, 1.241, 9.727], [2.078, 4.484, 0.781], [8.999, 1.176, 1.678], [5.752, 5.407, 7.945], [2.121, 5.768, 8.581], [4.354, 8.597, 7.939], [8.924, 8.612, 3.498], [9.221, 5.844, 6.844], [6.568, 6.432, 2.46]], "O": [[0.862, 5.432, 10.407], [4.694, 0.191, 3.186], [7.669, 1.184, 3.165], [5.219, 6.966, 9.325], [0.751, 3.743, 4.66], [5.725, 5.294, 3.855], [1.961, 6.804, 6.777], [1.543, 6.95, 4.381], [2.668, 10.663, 1.433], [5.953, 9.974, 0.901], [8.359, 3.963, 3.91], [3.388, 5.44, 10.551], [5.726, 3.404, 7.026], [3.65, 4.362, 4.997], [10.478, 7.586, 2.766], [8.241, 5.631, 1.877], [9.357, 4.533, 10.151], [4.529, 9.454, 5.866], [1.777, 2.859, 10.433], [6.639, 4.302, 9.435], [7.414, 1.403, 6.047], [5.887, 9.611, 8.474], [7.965, 9.45, 10.33], [1.599, 9.66, 4.835], [10.933, 8.903, 7.999], [10.383, 1.651, 0.2], [2.603, 7.686, 9.074], [5.815, 2.8, 4.395], [9.38, 3.774, 6.473], [10.655, 5.901, 8.297], [7.548, 8.06, 1.749], [4.061, 1.746, 0.504], [5.404, 1.348, 8.778], [8.295, 3.131, 1.324], [7.608, 7.289, 4.242], [7.093, 9.774, 4.6], [0.74, 9.384, 0.089], [1.343, 0.603, 9.512], [7.266, 5.276, 6.464], [1.632, 2.925, 2.18], [4.675, 1.126, 6.103], [7.65, 1.145, 10.944], [3.324, 2.316, 8.01], [10.444, 4.261, 2.335], [8.626, 10.122, 1.855], [2.238, 0.949, 3.955], [3.988, 7.964, 0.511], [5.37, 7.198, 6.757], [10.774, 2.51, 8.664], [3.817, 5.141, 7.9], [8.404, 10.421, 7.87], [9.909, 1.072, 6.244], [5.059, 8.059, 3.223], [10.384, 1.863, 3.351], [3.514, 10.205, 9.486], [8.124, 1.807, 8.451], [4.093, 3.483, 2.558], [1.4, 4.325, 7.12], [8.204, 7.232, 7.894], [10.033, 9.568, 4.886], [1.667, 5.888, 2.081], [5.561, 5.962, 0.864], [1.937, 8.504, 2.293], [10.226, 6.98, 5.689], [9.765, 7.25, 10.304], [0.16, 10.574, 2.469], [1.365, 1.131, 6.212], [2.412, 9.582, 7.238]], "Si": [[4.795, 3.99, 3.914], [0.493, 1.925, 9.997], [1.093, 7.198, 2.837], [8.807, 4.262, 2.396], [0.365, 3.184, 3.175], [7.469, 9.42, 0.93], [4.547, 6.615, 10.769], [10.295, 5.791, 9.896], [8.569, 0.916, 7.109], [1.241, 9.817, 1.552], [4.809, 2.125, 7.401]]}}, "structure_relaxed_by_dft": {"cubic_cell_side_angstrom": 10.879, "positions_angstrom": {"Hf": [[9.081, 8.458, 8.875], [4.197, 9.247, 1.867], [2.993, 10.819, 5.616], [0.242, 2.704, 6.704], [1.61, 9.427, 9.169], [0.219, 0.241, 4.494], [6.89, 0.107, 9.217], [3.356, 1.568, 2.359], [6.241, 0.612, 4.381], [7.346, 3.5, 5.482], [2.008, 5.221, 5.453], [0.756, 8.248, 6.032], [7.923, 3.107, 10.071], [5.878, 8.088, 5.007], [3.351, 1.26, 9.668], [2.193, 4.414, 0.849], [8.949, 1.157, 1.693], [5.704, 5.371, 7.855], [2.082, 5.731, 8.583], [4.301, 8.53, 7.864], [8.858, 8.556, 3.459], [9.193, 5.749, 6.856], [6.55, 6.353, 2.428]], "O": [[0.875, 5.37, 10.442], [4.598, 0.126, 3.228], [7.616, 1.17, 3.176], [5.2, 6.934, 9.237], [0.765, 3.733, 4.648], [5.701, 5.259, 3.882], [1.969, 6.795, 6.777], [1.576, 6.924, 4.371], [2.599, 10.658, 1.409], [5.849, 9.924, 0.927], [8.301, 3.997, 3.844], [3.396, 5.38, 10.432], [5.664, 3.398, 6.914], [3.591, 4.271, 4.937], [10.436, 7.531, 2.74], [8.232, 5.626, 1.768], [9.275, 4.511, 10.062], [4.516, 9.372, 5.78], [1.812, 2.851, 10.357], [6.564, 4.267, 9.357], [7.353, 1.401, 5.996], [5.843, 9.561, 8.349], [7.852, 9.367, 10.253], [1.591, 9.582, 4.768], [10.856, 8.85, 7.949], [10.327, 1.671, 0.227], [2.582, 7.647, 9.056], [5.713, 2.74, 4.247], [9.289, 3.7, 6.417], [10.632, 5.915, 8.32], [7.45, 8.011, 1.745], [4.094, 1.747, 0.52], [5.36, 1.384, 8.716], [8.247, 3.108, 1.315], [7.585, 7.194, 4.192], [7.083, 9.664, 4.54], [0.684, 9.328, 0.082], [1.327, 0.607, 9.454], [7.239, 5.249, 6.404], [1.623, 2.847, 2.167], [4.668, 1.104, 6.044], [7.595, 1.116, 10.879], [3.26, 2.295, 7.915], [10.418, 4.256, 2.308], [8.547, 10.05, 1.831], [2.193, 0.965, 3.922], [3.953, 7.895, 0.503], [5.317, 7.121, 6.687], [10.692, 2.513, 8.605], [3.758, 5.119, 7.789], [8.355, 10.335, 7.813], [9.843, 1.047, 6.174], [5.015, 7.947, 3.184], [10.295, 1.867, 3.359], [3.503, 10.152, 9.406], [8.07, 1.799, 8.388], [3.994, 3.602, 2.43], [1.343, 4.32, 7.11], [8.147, 7.142, 7.881], [9.97, 9.452, 4.89], [1.748, 5.846, 2.099], [5.528, 5.887, 0.849], [1.947, 8.484, 2.269], [10.212, 6.83, 5.669], [9.695, 7.22, 10.315], [0.092, 10.505, 2.463], [1.359, 1.097, 6.17], [2.405, 9.517, 7.167]], "Si": [[4.727, 3.982, 3.83], [0.5, 1.941, 9.936], [1.125, 7.152, 2.824], [8.784, 4.269, 2.337], [0.377, 3.164, 3.17], [7.363, 9.37, 0.927], [4.531, 6.564, 10.674], [10.25, 5.763, 9.922], [8.509, 0.908, 7.052], [1.189, 9.783, 1.534], [4.756, 2.125, 7.325]]}}, "run_times": ["melt and quench on the learned potential PET-MAD-S 1.6 (with VASP's single points, to correct its pressure), 6 runs (99 to 102 atoms): 3,000 to 7,481 s each on 4 vCPUs (AMD EPYC, Intel Xeon).", "r²SCAN+rVV10 relaxation in VASP, 6 runs (99 to 102 atoms): 316 to 905 s each on 16 vCPUs (AMD EPYC, Intel Xeon).", "r²SCAN response to a field in VASP, 4 runs (99 to 102 atoms): 1,341 to 2,373 s each on 16 vCPUs (AMD EPYC).", "r²SCAN+rVV10 force constants in VASP, 4 runs (99 to 102 atoms): 495 to 919 s each on 16 vCPUs (AMD EPYC, Intel Xeon).", "r²SCAN+rVV10 elastic constants in VASP, 5 runs (99 to 102 atoms): 850 to 1,278 s each on 16 vCPUs (AMD EPYC, Intel Xeon).", "HSE06 levels in VASP, 4 runs (99 to 102 atoms): 126 to 265 s each on 16 vCPUs (AMD EPYC, Intel Xeon).", "r²SCAN optical spectrum in VASP, 4 runs (99 to 102 atoms): 425 to 614 s each on 16 vCPUs (AMD EPYC, Intel Xeon).", "r²SCAN+rVV10 elastic constants in VASP, with no result: 1,111 s on 16 vCPUs (Intel Xeon)."]}